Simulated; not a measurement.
{"formula": "LiEuBr4", "space_group": "I4_1/a", "property": "relaxed structure and formation energy", "method": {"name": "r²SCAN+rVV10", "program": "dft"}, "notes": ["A learned potential took the relaxation's first steps, and DFT finished it. No distortion of lower symmetry was looked for, except any that an order of spins or orbitals brings, so the crystal may be unstable against one.", "The hull is built from a list of measured and predicted phases of these elements, in the same method. Most of those were relaxed by a learned potential and then loosely by DFT, which in a few left the potential's cell as it was.", "The formation energy is relative to bcc Li, distorted bcc Eu (antiferromagnetic in r²SCAN+rVV10) and solid Br₂.", "Our list of phases has no other structure of this formula, so none was compared.", "r²SCAN can make the volume of a compound of divalent Eu 5% too small. It also binds trivalent Eu too weakly, by about 0.6 eV for each Eu atom beyond its usual error, in our test against measurement."], "caution": "Some of these results are doubtful; see the notes after them.", "values": {"formation_energy_eV_per_atom": -1.788, "energy_above_hull_meV_per_atom": 32, "cohesive_energy_eV_per_atom": 3.45, "band_gap_eV": 0.0, "states_at_fermi_level_per_eV_per_atom": 0.61, "unenhanced_sommerfeld_coefficient_mJ_per_K2_per_mol_of_atoms": 1.44, "density_g_per_cm3": 4.77, "volume_Å3_per_atom": 27.78, "magnetic_order": "ferromagnetic", "kind_of_order_is_decided_in_this_method": true, "net_moment_μB_per_formula_unit": 6.0, "dimensions_of_bonding": 3, "is_polar": false, "nearest_neighbours_Å": {"Li–Br": 2.52, "Eu–Br": 2.99}, "neighbours": {"Li": "4 Br at 2.52 Å [LiBr₄ tetrahedron, angles 102 to 125°]", "Eu": "8 Br (4 at 2.99 and 4 at 3.04 Å) [EuBr₈ triangular dodecahedron]", "Br": "1 Li at 2.52 Å and 2 Eu at 2.99 and 3.04 Å"}, "lowest_mixture_of_other_formulas": [{"formula": "Eu2Br5", "space_group": "P2_1/m", "share_of_atoms": 0.583, "formation_energy_eV_per_atom": -2.128, "structure_is_by_analogy": true}, {"formula": "LiBr", "space_group": "Fm-3m", "share_of_atoms": 0.333, "formation_energy_eV_per_atom": -1.736, "structure_is_from": "the Materials Project"}, {"formula": "Br2", "share_of_atoms": 0.083}], "energy_above_that_mixture_meV_per_atom": 32}, "structure": {"origin_choice": 2, "cell": {"a": 6.918, "c": 13.931}, "sites": [["Li", "4a", 0, 0.25, 0.125], ["Eu", "4b", 0, 0.25, 0.625], ["Br", "16f", 0.1717, 0.024, 0.7916]], "relaxed_in": "r²SCAN+rVV10", "before_relaxation": {"source": "a calculated one, made by putting other elements into a structure from the Materials Project or the Crystallography Open Database and relaxing it with the learned potential PET-OMat", "space_group": "I4_1/a", "origin_choice": 2, "cell": {"a": 7.106, "c": 13.984}, "sites": [["Li", "4a", 0, 0.25, 0.125], ["Eu", "4b", 0, 0.25, 0.625], ["Br", "16f", 0.1732, 0.0256, 0.7935]]}}, "notes_on_the_results": {"notes": ["The states at the Fermi level are averaged over about 0.1 eV. Its bands overlap so little that this average may be what gives it most of them, so they and the Sommerfeld coefficient are only rough.", "Through its 4 Br, Li shares corners with 8 Eu. Through its 8 Br, Eu shares edges with 4 Eu, and corners with 8 Li.", "Its Eu has a moment of about 6 μB, which marks it as trivalent, or nearly so. The real trivalent ion has no moment in its ground state, since its orbital moment, which is left out here, cancels its spin. r²SCAN+rVV10 also puts its one empty majority-spin 4f level at or just above the Fermi level, which closes any real gap or makes it far too narrow.", "It has no gap, as the valence and conduction bands overlap, by at least 0.07 eV. r²SCAN puts europium's filled 4f states too high, which often closes a gap, and then makes its magnetic order unreliable. In that functional the crystal's electrons nearly fill whole bands, so the real one may well be a semiconductor.", "r²SCAN+rVV10 can choose the wrong magnetic order in a metal."], "on_the_method": {"known_error": "On compounds with a large volume per atom in our tests, it missed measured formation enthalpies by 0.06 eV per atom and volumes by 1.7% on average. Its competing phases and elements may have used any of our builds. Put on one zero, their energies agreed within 0.13 meV per atom in nine of ten, but about one magnetic run in fifty ended in another state."}}, "run_times": {"relaxation_and_ground_state": ["r²SCAN+rVV10 single point, 5 runs (12 atoms, spin-polarised): from 8 s (32 k-points, light settings) to 13 s (32 k-points) on 4 vCPUs (Intel Xeon), summing to 52 s.", "r²SCAN+rVV10 single point, 10 runs (spin-polarised): from 6 s (12 atoms, 75 k-points, light settings) to 29 s (24 atoms, 54 k-points, light settings) on 16 vCPUs, summing to 2.8 min.", "r²SCAN+rVV10 relaxation (12 atoms, 128 k-points, spin-polarised, 5 steps): 26 s on 16 vCPUs (Intel Xeon).", "r²SCAN+rVV10 single point with band energies, 2 runs (12 atoms, 245 k-points, spin-polarised): 19 s (bands at 3 k-points) and 20 s (bands at 97 k-points) on 16 vCPUs (Intel Xeon).", "Together these used 65 vCPU-minutes."]}}